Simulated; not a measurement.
{"formula": "KNa2NpO5", "space_group": "Immm", "property": "Mössbauer parameters", "of": {"nucleus": "237Np"}, "method": {"name": "r²SCAN", "program": "dft", "known_error": "In our tests its isomer shifts missed 6 measured ones by 6 mm/s on average, of a range of 92."}, "notes": ["The parameters are for atoms at rest. They are calculated with harder PAW data than usual. Velocities are for the γ ray of 59.54 keV. The coupling is eQVzz, for the ground level's tabulated quadrupole moment Q of +3886 mb (Stone, IAEA, INDC(NDS)-0833, 2021).", "The isomer shift is against NpAl₂, from the density at the nucleus by a straight line that is fitted to the measured shifts of 6 sites. So few sites, of which only one is in a metal, make the known error itself unsure. The one of Np(VI) was missed by 16 mm/s when it was left out of the fit. We haven't compared this nucleus's calculated couplings with measured ones.", "Spin–orbit coupling is left out, which can move the gradients at and beside Np. In our tests it moved some heavy elements' by next to nothing, and Bi's in Bi₂Se₃ by over half.", "The remaining notes are on the crystal's structure and ground state.", "Where empty 5f levels set the gap, that in r²SCAN can be far narrower than a hybrid functional's, and we haven't tested it against measurement.", "With spin–orbit coupling a gap in r²SCAN is usually too narrow, so it needn't be nearer the real one than the gap without."], "structure": {"cell": {"a": 4.331, "b": 5.94, "c": 10.871}, "sites": [["K", "2a", 0, 0, 0], ["Na", "4j", 0.5, 0, 0.2763], ["Np", "2c", 0.5, 0.5, 0], ["O", "2d", 0.5, 0, 0.5], ["O", "8l", 0, 0.2266, 0.3723]], "relaxed_in": "r²SCAN", "starting_structure": "a calculated one from the Alexandria database"}, "values": {"sites": {"Np": {"isomer_shift_mm_per_s": -83, "quadrupole_coupling_mm_per_s": -108.25, "Vzz_1e21_V_per_m2": -55.3, "asymmetry": 0.0, "Vzz_axis": "along a (towards a neighbouring O)"}}}, "ground_state": {"method": "r²SCAN", "program": "dft", "energy_above_hull_meV_per_atom": 39, "magnetic_order": "none"}, "run_times": {"this_property": ["r²SCAN single point with electric field gradients (9 atoms, 300 k-points, 800 eV cutoff): 19 s on 4 vCPUs (AMD EPYC)."]}}